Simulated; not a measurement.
{"subject": "2H-MoSe₂ with C on 2.08% of the Se sites (6.7×10²⁰ cm⁻³)", "series": ["Dopants on 2.08% of the Se sites of 2H-MoSe₂ (6.7×10²⁰ cm⁻³)", "C on Se in 2H-MoSe₂"], "host": {"name": "2H-MoSe₂", "space_group": "P6_3/mmc", "conventional_vectors_ang": {"a": [3.305, 0.0, 0.0], "b": [-1.653, 2.863, 0.0], "c": [0.0, 0.0, 13.093]}, "about": "Its lattice was relaxed beforehand in our DFT code, with r²SCAN+rVV10. It's the bulk layered crystal, and not a monolayer. Where the cell has several layers, only one holds a dopant.", "conduction_edge_at": "0.54 of the way from Γ to K", "valence_edge_at": "Γ"}, "cell": {"about": "One neutral dopant in a periodic cell with the undoped lattice, so the dopants form an ordered array, all of them substitutional, with no pairs, clusters or compensating defects. It doesn't show whether so much can be dissolved, or how much of it would be active in a real sample. In particular, one neutral dopant can't form a negative DX centre by taking another's electron.", "formula": "Mo24Se47C", "nearest_dopants_apart_ang": 11.4, "vectors_ang": [[9.916, -5.725, 0.0], [0.0, -11.45, 0.0], [0.0, 0.0, -13.093]]}, "structure": {"method": "r²SCAN+rVV10 in VASP 6.6.1 (our patched build), on a k-mesh of 3×3×3, through Γ, with our own optimiser. PBEsol first relaxed 6 starts with no symmetry in a cell of 72 atoms: the dopant on its site, with its neighbours moved out or in, with a bond broken in either of two ways, and shaken. r²SCAN+rVV10 then relaxed the lowest few there, each with the symmetry that it nearly had, and the best once more with no symmetry and a bond stretched. A form with less symmetry is taken only if it's lower by about 0.03 eV. In r²SCAN+rVV10, a dopant whose valence differs from the replaced atom's began with a moment, and unless one is given lost it, or was lower without it. A hybrid's own relaxation, which wasn't run, might trap a carrier that this leaves free.", "site": "Se site, beside 3 Mo", "point_group": "3m", "keeps_the_site's_symmetry": true, "dopant's_move_ang": 0.89, "bonds_ang": ["Mo 2.022", "Mo 2.022", "Mo 2.022"], "the_replaced_atom's_bonds_ang": ["Mo 2.530", "Mo 2.530", "Mo 2.530"], "atoms_near_the_dopant_ang": ["C 0.000 0.000 0.000", "Mo 1.602 -0.925 0.816", "Mo -1.602 -0.925 0.816", "Mo 0.000 1.850 0.816", "Se 0.000 0.000 2.595", "Se 1.619 -2.815 -0.886", "Se 1.629 2.810 -0.886", "Se 3.248 0.006 -0.886", "Se -3.248 0.006 -0.886", "Se -1.619 -2.815 -0.886", "Se -1.629 2.810 -0.886", "Mo 3.316 1.914 0.759", "Mo -3.316 1.914 0.759", "Mo 0.000 -3.829 0.759", "Se 1.650 -2.884 2.429", "Se 1.672 2.871 2.429", "Se 3.322 0.012 2.429", "Se -3.322 0.013 2.429", "Se -1.650 -2.884 2.429", "Se -1.672 2.871 2.429"]}, "lattice_strain": {"method": "r²SCAN+rVV10 in VASP 6.6.1 (our patched build): the doped cell's stress, less the undoped cell's and corrected for the plane waves' cutoff and the forces left on its atoms, over the host's stiffness. This is the strain that would free the cell, to first order, averaged over the dopant's orientations. It includes the free carriers' own effect. The bands below are at the undoped lattice, and the gap's further change is the undoped host's under this strain, in r²SCAN+rVV10.", "known_error": "Against measured lattices, for 17 dopants in Si, Ge, diamond, GaAs, GaSb and two oxides, the median error in the strain over the dopants' density was 0.25 Å³, or 9%, with every sign right, which passed our check. In those oxides, Nb's in SrTiO₃ was 1% too large, and Sn's in In₂O₃ 37% too small. It has no layered host.", "mean_linear_strain_percent": -0.105, "by_axis_percent": {"across c": -0.098, "along c": -0.119}, "linear_strain_over_the_dopants'_density_ang3": -1.56, "gap's_further_change_eV": -0.004}, "bands": {"method": "Each method is a self-consistent run in VASP 6.6.1 (our patched build) on the structure above, with a Gaussian smearing of 0.08 eV and no spin–orbit coupling. Our own script unfolds its orbitals by projecting them on the host's Bloch states. A doped cell's band edge is where most of the weight of the host's edge state has gone, so the dopant's own states may lie in the gap beyond it. Where the dopant splits degenerate states, an edge or valley is the mean of those that fold onto one k-point of the cell. Changes are from the same cell with no dopant, and an edge's own shift is against the mean potential at the cores of the host's atoms beyond the dopant's neighbours. A share on an atom is that of the weight within all the atoms' spheres. Carriers count as free where over half of their orbital (or 35%, if that gives a whole number of them) lies on the host's few states nearest the edge, or nearly all on its nearest dozen, and the edge itself holds some. Two filled orbitals that share one such state evenly count as one. The plane waves reach 430 eV, with the PAW files C_GW, Mo_sv and Se_GW. Levels are from the doped cell's valence edge, and their ranges are over the k-points that were run. The dopant's own are the states with over a quarter of their weight on it, within the energies that were looked at.", "known_error": "Which of a dopant's carriers are bound, and its own levels, weren't checked against measurements, and one dopant in a cell can't be a mixture of charge states. Mo on 6.25% of In₂O₃'s In sites has no free electrons here in HSE06, though measured Mo-doped films have 2 to 5×10²⁰ cm⁻³. In our tests on F in ZnO and Al in Si, a cutoff of 620 eV with finer grids moved the meta-GGAs' change of gap, Fermi level and mass by at most 1%. For Al in 54 atoms of Si, a finer k-mesh moved HSE06's by 3%, 1% and under 1%. The array's shape matters. For 147 dopants in two shapes of cell, scaled to one concentration, r²SCAN's change of gap differed by a median of 0.012 eV (28% of it), and for one in ten by over 0.04 eV, or more than its own size.", "r²SCAN, a meta-GGA": {"k_mesh": "5×5×5, through Γ", "spin": "It was run without spin.", "outcome": "It gives no free carriers.", "undoped_gap_eV": 0.998, "gap_change_eV": 0.137, "conduction_edge": {"shift_eV": -0.004, "weight_kept_percent": 91, "on_the_dopant_percent": 1.4, "split_between": [{"shift_eV": -0.408, "weight_percent": 10}, {"shift_eV": 0.048, "weight_percent": 80}]}, "valence_edge": {"shift_eV": -0.141, "weight_kept_percent": 79, "on_the_dopant_percent": 3.0, "split_between": [{"shift_eV": -0.141, "weight_percent": 79}, {"shift_eV": 0.589, "weight_percent": 15}]}, "gap_between_the_cell's_filled_and_empty_bands_at_the_k_points_run_eV": 0.73, "next_valleys": [{"band": "conduction", "at": "0.25 of the way from K to H", "from_the_edge_when_undoped_eV": 0.179, "change_eV": -0.024}, {"band": "valence", "at": "K", "from_the_edge_when_undoped_eV": 0.322, "change_eV": -0.145}], "valence_band_at_the_level_that_one_hole_for_each_dopant_would_reach": {"slope_over_the_undoped_band's": 0.73, "at_each_pair_of_k_points": [0.93, 0.71, 0.71, 0.72], "with_only_the_seven_nearest_put_down_to_the_array": 0.63, "with_the_array's_own_slowing": 0.62, "weight_kept_percent": 86, "on_the_dopant_percent": 1.0, "mostly_in_its_shell": "p", "on_the_replaced_atom_when_undoped_percent": 0.5}, "impurity_bands_in_the_gap": [{"mean_eV": 0.76, "range_eV": [0.73, 0.81], "filled_percent": 0, "on_the_dopant_percent": 15, "on_its_neighbours_percent": 11, "can_hold_electrons": 2}], "energies_looked_at_eV": [-1.2, 2.1], "notes": ["The cell's own gap is narrower than that between these edges, since other states lie between them."]}, "TASK, a meta-GGA made for band gaps": {"k_mesh": "5×5×5, through Γ", "spin": "It was run without spin.", "outcome": "It gives no free carriers.", "undoped_gap_eV": 1.223, "gap_change_eV": 0.133, "conduction_edge": {"shift_eV": -0.01, "weight_kept_percent": 90, "on_the_dopant_percent": 1.3, "split_between": [{"shift_eV": -0.527, "weight_percent": 9}, {"shift_eV": 0.05, "weight_percent": 76}]}, "valence_edge": {"shift_eV": -0.142, "weight_kept_percent": 80, "on_the_dopant_percent": 2.7, "split_between": [{"shift_eV": -0.142, "weight_percent": 80}, {"shift_eV": 0.696, "weight_percent": 15}]}, "gap_between_the_cell's_filled_and_empty_bands_at_the_k_points_run_eV": 0.825, "next_valleys": [{"band": "conduction", "at": "0.25 of the way from K to H", "from_the_edge_when_undoped_eV": 0.033, "change_eV": -0.02}, {"band": "valence", "at": "K", "from_the_edge_when_undoped_eV": 0.329, "change_eV": -0.147}], "valence_band_at_the_level_that_one_hole_for_each_dopant_would_reach": {"slope_over_the_undoped_band's": 0.73, "at_each_pair_of_k_points": [0.93, 0.71, 0.71, 0.71], "with_only_the_seven_nearest_put_down_to_the_array": 0.63, "with_the_array's_own_slowing": 0.62, "weight_kept_percent": 86, "on_the_dopant_percent": 0.9, "mostly_in_its_shell": "p", "on_the_replaced_atom_when_undoped_percent": 0.5}, "impurity_bands_in_the_gap": [{"mean_eV": 0.84, "range_eV": [0.82, 0.9], "filled_percent": 0, "on_the_dopant_percent": 15, "on_its_neighbours_percent": 12, "can_hold_electrons": 2}], "energies_looked_at_eV": [-1.1, 2.3], "notes": ["The cell's own gap is narrower than that between these edges, since other states lie between them."]}, "LAK, a meta-GGA made for gaps and bonding": {"k_mesh": "5×5×5, through Γ", "spin": "It was run without spin.", "outcome": "It gives no free carriers.", "undoped_gap_eV": 1.063, "gap_change_eV": 0.131, "conduction_edge": {"shift_eV": -0.006, "weight_kept_percent": 91, "on_the_dopant_percent": 1.5, "split_between": [{"shift_eV": -0.425, "weight_percent": 10}, {"shift_eV": 0.048, "weight_percent": 80}]}, "valence_edge": {"shift_eV": -0.136, "weight_kept_percent": 80, "on_the_dopant_percent": 2.8, "split_between": [{"shift_eV": -0.136, "weight_percent": 80}, {"shift_eV": 0.637, "weight_percent": 14}]}, "gap_between_the_cell's_filled_and_empty_bands_at_the_k_points_run_eV": 0.774, "next_valleys": [{"band": "conduction", "at": "0.25 of the way from K to H", "from_the_edge_when_undoped_eV": 0.172, "change_eV": -0.024}, {"band": "valence", "at": "K", "from_the_edge_when_undoped_eV": 0.313, "change_eV": -0.14}], "valence_band_at_the_level_that_one_hole_for_each_dopant_would_reach": {"slope_over_the_undoped_band's": 0.73, "at_each_pair_of_k_points": [0.93, 0.71, 0.71, 0.71], "with_only_the_seven_nearest_put_down_to_the_array": 0.63, "with_the_array's_own_slowing": 0.62, "weight_kept_percent": 86, "on_the_dopant_percent": 0.9, "mostly_in_its_shell": "p", "on_the_replaced_atom_when_undoped_percent": 0.5}, "impurity_bands_in_the_gap": [{"mean_eV": 0.8, "range_eV": [0.77, 0.84], "filled_percent": 0, "on_the_dopant_percent": 15, "on_its_neighbours_percent": 11, "can_hold_electrons": 2}], "energies_looked_at_eV": [-1.2, 2.1], "notes": ["The cell's own gap is narrower than that between these edges, since other states lie between them."]}, "no_result": {"HSE06": "It wasn't run in this cell."}, "agreement": "The methods agree on the number of free carriers. At the undoped lattice the gap widens in r²SCAN, TASK and LAK."}, "run_times": ["PBEsol relaxation of a doped cell in VASP, 6 runs (72 atoms): 514 to 1,265 s each on 16 vCPUs (Intel Xeon).", "r²SCAN+rVV10 relaxation of a doped cell in VASP, 2 runs (72 atoms): 1,810 to 1,875 s each on 32 vCPUs (AMD EPYC).", "r²SCAN bands of the doped cell in VASP (72 atoms): 2,188 s on 32 vCPUs (Intel Xeon).", "r²SCAN+rVV10 stress of the doped cell in VASP (72 atoms): 2,975 s on 32 vCPUs (AMD EPYC).", "r²SCAN+rVV10 stress of the undoped cell in VASP (72 atoms): 2,411 s on 32 vCPUs (AMD EPYC).", "r²SCAN bands of the undoped cell in VASP (72 atoms): 1,847 s on 32 vCPUs (AMD EPYC).", "TASK bands of the doped cell in VASP (72 atoms): 1,681 s on 32 vCPUs (AMD EPYC).", "TASK bands of the undoped cell in VASP (72 atoms): 988 s on 32 vCPUs (AMD EPYC).", "LAK bands of the doped cell in VASP (72 atoms): 2,174 s on 32 vCPUs (AMD EPYC).", "LAK bands of the undoped cell in VASP (72 atoms): 1,184 s on 32 vCPUs (AMD EPYC)."]}